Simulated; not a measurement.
{"formula": "C3H6CdO6", "space_group": "C2/c", "property": "one free layer's structure and bands, and the energy to peel it off the crystal", "method": {"name": "r²SCAN+rVV10, with HSE06 for the gap that is marked so", "program": "dft", "known_error": "In our tests its exfoliation energies lay within the wide scatter of measurements for three crystals and 35% under the one measurement for a fourth, the gaps of 11 monolayers were on average a fifth narrower than tunnelling spectra give on a substrate (which itself narrows them), and the ionisation energies of three dichalcogenides were within 0.15 eV of the usual values on a substrate, so that with the narrow gaps their affinities came out 0.4 to 0.6 eV too large, while wide-gap BN's ionisation energy was 1.5 eV too small. Those tests were all without HSE06."}, "notes": ["Energies are for each Å² that the layer has in the crystal.", "The layers touch through hydrogen atoms and may be held by hydrogen bonds, which hold none of the crystals in our tests.", "The layer's values leave out spin–orbit coupling.", "The shortest contact between the crystal's layers is H–O.", "The layer was relaxed with about 14 Å of vacuum between its images, keeping its symmetry, and wasn't tested for distortions or unstable vibrations. Its cell is converged to about 0.3% by its stress, with any steps made between relaxations in fixed cells.", "The space group and the ground state are the bulk crystal's, as are the sizes of the errors in the later notes, though their warnings about the method hold for the layer too.", "The remaining notes are on the crystal's structure and ground state.", "The gap in r²SCAN+rVV10 is typically 20 to 30% too narrow, by our tests."], "caution": "Some of these results are doubtful; see the notes after them.", "values": {"exfoliation_energy_meV_per_Å2": 18.3, "exfoliation_energy_meV_per_atom": 31, "exfoliation_energy_without_relaxing_the_layer_meV_per_Å2": 33.6, "layer_band_gap_eV": 4.84, "layer_gap_is_direct": true, "layer_valence_top_at": "Γ", "layer_conduction_bottom_at": "Γ", "layer_band_gap_hse06_eV": 6.05, "layer_ionisation_energy_eV": 6.59, "layer_electron_affinity_eV": 1.76, "layer_magnetic_order": "none", "layer_thickness_between_outermost_nuclei_Å": 6.67, "layer_strain_when_freed_percent": -5.2, "layer_spacing_in_the_crystal_Å": 5.76, "shortest_contact_between_layers_Å": 1.74}, "structure": {"free_layer": {"layer_group_in_its_standard_setting": "p2/b11", "cell": {"a": 6.75, "b": 14.256, "gamma": 90.0}, "columns": ["element", "x", "y", "height_Å"], "atoms": [["Cd", 0.0019, 0.0, 0.0], ["Cd", 0.0019, 0.5, 0.0], ["Cd", 0.4092, 0.75, 0.0], ["Cd", 0.5946, 0.25, 0.0], ["H", 0.0916, 0.3017, -3.334], ["H", 0.9121, 0.8017, -3.334], ["H", 0.0293, 0.4224, -3.001], ["H", 0.9744, 0.9224, -3.001], ["H", 0.0052, 0.1488, -1.873], ["H", 0.9985, 0.6488, -1.873], ["H", 0.2241, 0.1095, -1.781], ["H", 0.7796, 0.6095, -1.781], ["H", 0.4228, 0.5614, -1.345], ["H", 0.5809, 0.0614, -1.345], ["H", 0.4252, 0.0785, -0.229], ["H", 0.5785, 0.5785, -0.229], ["H", 0.4252, 0.4215, 0.229], ["H", 0.5785, 0.9215, 0.229], ["H", 0.4228, 0.9386, 1.345], ["H", 0.5809, 0.4386, 1.345], ["H", 0.2241, 0.3905, 1.781], ["H", 0.7796, 0.8905, 1.781], ["H", 0.0052, 0.3512, 1.873], ["H", 0.9985, 0.8512, 1.873], ["H", 0.0293, 0.0776, 3.001], ["H", 0.9744, 0.5776, 3.001], ["H", 0.0916, 0.1983, 3.334], ["H", 0.9121, 0.6983, 3.334], ["C", 0.0655, 0.3543, -2.569], ["C", 0.9382, 0.8543, -2.569], ["C", 0.2487, 0.3634, -1.685], ["C", 0.755, 0.8634, -1.685], ["C", 0.1087, 0.8236, -1.677], ["C", 0.895, 0.3236, -1.677], ["C", 0.1087, 0.6764, 1.677], ["C", 0.895, 0.1764, 1.677], ["C", 0.2487, 0.1366, 1.685], ["C", 0.755, 0.6366, 1.685], ["C", 0.0655, 0.1457, 2.569], ["C", 0.9382, 0.6457, 2.569], ["O", 0.0847, 0.0912, -1.819], ["O", 0.919, 0.5912, -1.819], ["O", 0.1669, 0.74, -1.708], ["O", 0.8368, 0.24, -1.708], ["O", 0.3553, 0.2932, -1.542], ["O", 0.6484, 0.7932, -1.542], ["O", 0.2752, 0.4423, -1.095], ["O", 0.7285, 0.9423, -1.095], ["O", 0.4813, 0.1059, -1.054], ["O", 0.5224, 0.6059, -1.054], ["O", 0.1861, 0.883, -0.891], ["O", 0.8176, 0.383, -0.891], ["O", 0.1861, 0.617, 0.891], ["O", 0.8176, 0.117, 0.891], ["O", 0.4813, 0.3941, 1.054], ["O", 0.5224, 0.8941, 1.054], ["O", 0.2752, 0.0577, 1.095], ["O", 0.7285, 0.5577, 1.095], ["O", 0.3553, 0.2068, 1.542], ["O", 0.6484, 0.7068, 1.542], ["O", 0.1669, 0.76, 1.708], ["O", 0.8368, 0.26, 1.708], ["O", 0.0847, 0.4088, 1.819], ["O", 0.919, 0.9088, 1.819]], "relaxed_in": "r²SCAN+rVV10"}, "bulk_crystal": {"cell": {"a": 14.846, "b": 7.12, "c": 12.849, "beta": 114.71}, "sites": [["Cd", "4c", 0.25, 0.25, 0], ["Cd", "4e", 0, 0.1112, 0.25], ["H", "8f", 0.0468, 0.1983, 0.9667], ["H", "8f", 0.1031, 0.2537, 0.0973], ["H", "8f", 0.1149, 0.0929, 0.4926], ["H", "8f", 0.1374, 0.4033, 0.6288], ["H", "8f", 0.1354, 0.2844, 0.4435], ["H", "8f", 0.2499, 0.3505, 0.7497], ["C", "8f", 0.1248, 0.1908, 0.7399], ["C", "8f", 0.1529, 0.4672, 0.2863], ["C", "8f", 0.17, 0.3699, 0.7196], ["O", "8f", 0.0445, 0.1335, 0.6627], ["O", "8f", 0.0836, 0.2, 0.4444], ["O", "8f", 0.1067, 0.3274, 0.2285], ["O", "8f", 0.1119, 0.1966, 0.0325], ["O", "8f", 0.1673, 0.1025, 0.8332], ["O", "8f", 0.1852, 0.4781, 0.394]], "relaxed_in": "r²SCAN+rVV10", "starting_structure": "a measured one from the Crystallography Open Database"}}, "ground_state": {"method": "r²SCAN+rVV10", "program": "dft", "energy_above_hull_meV_per_atom": 75, "magnetic_order": "none"}, "notes_on_the_results": {"notes": ["The layer changes its shape when it's freed, with atoms moving by up to 2.0 Å.", "Where the edges lie is less sure than the gap, since other valleys may come close.", "In HSE06, by the DFT code, at the same positions and without spin–orbit coupling, the layer's gap is 6.05 eV, direct or nearly so. The crystal's gap in HSE06 is 6.03 eV."]}, "run_times": {"this_property": ["r²SCAN+rVV10 single point, 14 runs (64 atoms): from 16 s to 29 s (both of those: 40 k-points) on 16 vCPUs, summing to 5.1 min.", "r²SCAN+rVV10 relaxation in a fixed cell, 10 runs (64 atoms): from 46 s (8 k-points, cell with vacuum, 7 steps) to 96 s (8 k-points, cell with vacuum, 14 steps) on 16 vCPUs (AMD EPYC), summing to 10 min.", "r²SCAN+rVV10 single point with band energies, 2 runs (64 atoms, 8 k-points, cell with vacuum): 32 s (bands at 10 k-points) and 67 s (bands at 42 k-points) on 16 vCPUs (AMD EPYC).", "HSE06 single point (64 atoms, 4 k-points, cell with vacuum): 48 s on 32 vCPUs (AMD EPYC).", "HSE06 single point with band energies (64 atoms, 15 k-points, bands at 2 k-points): 39 s on 16 vCPUs (AMD EPYC).", "Together these used 5.1 vCPU-hours."]}}